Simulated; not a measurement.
{"formula": "Cs6AuH3F2", "space_group": "C2/m", "property": "relaxed structure and formation energy", "method": {"name": "r²SCAN+rVV10", "program": "dft"}, "notes": ["The values with spin–orbit coupling rest on a further run, with no atom moved. All the others leave it out.", "The hull is built from a list of measured and predicted phases of these elements, in the same method. Most of those were relaxed by a learned potential and then loosely by DFT, which in a few left the potential's cell as it was.", "In our tests the cohesive energies of 22 transition metals missed by 0.4 eV per atom on average, and a compound carries its elements' errors in proportion.", "The formation energy leaves out zero-point energy, which matters with so much hydrogen.", "A label such as Cs1 counts that element's sites, in the structure's order.", "The formation energy is relative to bcc Cs, fcc Au, H₂ molecules and F₂ molecules.", "Our list of phases has no other structure of this formula, so none was compared.", "In our tests on compounds of Rh, Ir, Pd, Pt or Au with oxygen or a halogen, the gap in r²SCAN+rVV10 was typically 30 to 50% narrower than HSE06's, which may itself be too wide."], "values": {"formation_energy_eV_per_atom": -1.123, "energy_above_hull_meV_per_atom": 54, "cohesive_energy_eV_per_atom": 2.56, "band_gap_eV": 2.4, "gap_is_direct": false, "least_direct_gap_eV": 2.41, "density_g_per_cm3": 4.54, "volume_Å3_per_atom": 31.56, "magnetic_order": "none", "formation_energy_with_spin_orbit_eV_per_atom": -1.113, "band_gap_with_spin_orbit_eV": 2.33, "least_direct_gap_with_spin_orbit_eV": 2.34, "dimensions_of_bonding": 3, "is_polar": false, "nearest_neighbours_Å": {"Cs–H": 2.96, "Cs–F": 2.99, "Cs–Au": 3.37}, "neighbours": {"Cs1": "3 F (1 at 2.99 and 2 at 3.03 Å) and 3 H (2 at 3.21 and 1 at 3.22 Å) [CsF₃H₃ octahedron, uneven bonds, angles 86 to 93°]", "Cs2": "3 H (1 at 3.03 and 2 at 3.33 Å), 2 F at 3.09 Å and 1 Au at 3.37 Å", "Cs3": "3 H (2 at 2.96 and 1 at 3.26 Å), 1 F at 3.11 Å and 2 Au at 3.39 Å [CsH₃F, with angles of 90, 96 and 171°]", "Au": "6 Cs (2 at 3.37 and 4 at 3.39 Å) [octahedron, angles 81 to 99°]", "H1": "6 Cs (4 at 2.96 and 2 at 3.22 Å)", "H2": "6 Cs at 3.03 to 3.33 Å", "F": "6 Cs at 2.99 to 3.11 Å"}, "shortest_distances_of_other_pairs_Å": {"Cs–Cs": 3.95}, "lowest_mixture_of_other_formulas": [{"formula": "CsH", "space_group": "Pm-3m", "share_of_atoms": 0.5, "formation_energy_eV_per_atom": -0.3, "structure_is_from": "the Materials Project"}, {"formula": "CsF", "space_group": "Fm-3m", "share_of_atoms": 0.333, "formation_energy_eV_per_atom": -2.919, "structure_is_from": "the Materials Project"}, {"formula": "CsAu", "space_group": "Cmcm", "share_of_atoms": 0.167, "formation_energy_eV_per_atom": -0.321, "structure_is_from": "Alexandria"}], "energy_above_that_mixture_meV_per_atom": 54}, "structure": {"cell": {"a": 19.455, "b": 4.409, "c": 9.063, "beta": 103.06}, "sites": [["Cs", "4i", 0.1699, 0, 0.573], ["Cs", "4i", 0.1777, 0, 0.1077], ["Cs", "4i", 0.5088, 0, 0.2873], ["Au", "2a", 0, 0, 0], ["H", "2c", 0, 0, 0.5], ["H", "4i", 0.3374, 0, 0.173], ["F", "4i", 0.3276, 0, 0.6556]], "relaxed_in": "r²SCAN+rVV10", "before_relaxation": {"source": "a calculated one from the Alexandria database", "space_group": "C2/m", "cell": {"a": 20.182, "b": 4.533, "c": 9.338, "beta": 103.29}, "sites": [["Cs", "4i", 0.1708, 0, 0.5692], ["Cs", "4i", 0.1773, 0, 0.1083], ["Cs", "4i", 0.4978, 0, 0.2808], ["Au", "2a", 0, 0, 0], ["H", "2c", 0, 0, 0.5], ["H", "4i", 0.3332, 0, 0.1761], ["F", "4i", 0.3248, 0, 0.6546]]}}, "notes_on_the_results": {"notes": ["DFT reaches this structure both by itself and after a learned potential has taken the relaxation's first steps. No distortion of lower symmetry was looked for, except any that an order of spins or orbitals brings, so the crystal may be unstable against one.", "The CsH in the mixture lies 7 meV per atom below a measured form, which is in space group Fm-3m (COD 9008622).", "The CsAu in the mixture lies 4 meV per atom below a measured form, which is in space group Pm-3m (COD 1517937).", "No moments survive from a start with parallel spins.", "The band gap is indirect, from a point near k = (0.07, 0.49, 0.01) to the zone-boundary point k = (0.5, 0.5, 0). At their nearest, the two edges' k-points lie 0.14 Å⁻¹ apart. The least direct gap lies at the zone-boundary point k = (0.5, 0.5, 0). Here k is in the reciprocal axes of the conventional cell."], "on_the_method": {"known_error": "On compounds with a large volume per atom in our tests, it missed measured formation enthalpies by 0.06 eV per atom and volumes by 1.7% on average. Its competing phases and elements may have used any of our builds. Put on one zero, their energies agreed within 0.13 meV per atom in nine of ten, but about one magnetic run in fifty ended in another state."}}, "run_times": {"relaxation_and_ground_state": ["The learned potential PET-MAD, first guess at the structure, which DFT may not use (12 atoms): 10 s on 4 vCPUs (Intel Xeon).", "r²SCAN+rVV10 single point, 3 runs (12 atoms): from 5 s (25 k-points) to 10 s (25 k-points, spin-polarised) on 4 vCPUs (AMD EPYC), summing to 25 s.", "r²SCAN+rVV10 single point (12 atoms, 108 k-points): 16 s on 16 vCPUs (Intel Xeon).", "r²SCAN+rVV10 relaxation, 2 runs (12 atoms): 10 s (25 k-points, 5 steps) and 11 s (24 k-points, 6 steps) on 16 vCPUs (Intel Xeon).", "r²SCAN+rVV10 single point with band energies, 2 runs (12 atoms, 24 k-points): 8 s (bands at 45 k-points) and 9 s (bands at 65 k-points) on 16 vCPUs (Intel Xeon).", "r²SCAN+rVV10 single point with band energies (12 atoms, 24 k-points, bands at 15 k-points): 11 s on 4 vCPUs (Intel Xeon).", "r²SCAN+rVV10+SOC single point with band energies (12 atoms, 25 k-points, bands at 10 k-points): 10 s on 16 vCPUs (Intel Xeon).", "Together these used 20 vCPU-minutes."]}}